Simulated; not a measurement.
{"formula": "Fe2B2O5", "space_group": "P-1", "property": "the band gap in the modified Becke–Johnson potential, a semilocal stand-in for a hybrid", "method": {"name": "the mBJ potential, starting from the crystal as relaxed in r²SCAN+U (U = 2.5 eV on Fe)", "program": "VASP 6.6.1", "run_in": "mBJ", "in_general": "Tran and Blaha's potential (2009) is made for gaps. It is self-consistent on the ground state's structure and magnetic order, without spin–orbit coupling. In our tests against measured gaps, it erred by 0.2 eV without bias for 29 common s–p semiconductors, where r²SCAN was 0.55 too low. mBJ averaged 0.7 too low for wide-gap insulators, 0.4 for empty d shells and 1.3 for copper(I). Open d shells can be far off. VASP gives the potential and its levels, and our own scripts find the band edges.", "caveats": ["The authors of mBJ fitted its two parameters to the measured band gaps of 23 solids, and this crystal may have been among them."]}, "values": {"band_gap_in_mBJ_in_eV": 2.7, "excess_of_the_least_direct_gap_over_the_band_gap_in_mBJ_in_eV": 0}, "structure": {"cell": {"a": 3.265, "b": 6.134, "c": 9.395, "alpha": 104.11, "beta": 90.67, "gamma": 91.83}, "sites": [["Fe", "2i", 0.2373, 0.3636, 0.101], ["Fe", "2i", 0.2652, 0.7908, 0.6373], ["B", "2i", 0.3038, 0.3204, 0.6454], ["B", "2i", 0.3349, 0.8748, 0.1692], ["O", "2i", 0.2139, 0.0866, 0.1792], ["O", "2i", 0.2355, 0.2728, 0.4994], ["O", "2i", 0.2556, 0.5255, 0.7387], ["O", "2i", 0.262, 0.6904, 0.0571], ["O", "2i", 0.4408, 0.1419, 0.7032]], "relaxed_in": "r²SCAN+U (U = 2.5 eV on Fe)", "starting_structure": "a calculated one from the Materials Project"}, "notes_on_the_results": {"notes": ["Band gap in mBJ, by VASP, on the structure and in the magnetic order that r²SCAN+U gave: 2.70 eV, direct. That is in the zone of the magnetic cell, which is twice as large as the crystal's primitive cell and folds its bands. It has no U, but was started by a run in r²SCAN with one, in the ground state's filling of the d orbitals, and kept that filling.", "The potential's strength c, which follows from the cell's mean of |∇ρ|/ρ, is 1.42. Becke and Johnson's own potential has c = 1.", "Band gap in r²SCAN+U itself, by our DFT code in the ground state: 2.87 eV, indirect.", "Moments within atomic spheres in mBJ: Fe 3.49 μB (r²SCAN+U has 3.43)."]}, "run_times": {"this_calculation": ["VASP, mBJ ground state and band-edge search, including its r²SCAN+U start (36 atoms, 32 k-points, spin-polarised): 2.6 h on 16 vCPUs (AMD EPYC)."]}}